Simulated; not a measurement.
{"formula": "Ce3MnGaS7", "space_group": "P6_3", "property": "Bader charges", "method": {"name": "r²SCAN, with Bader's analysis of the density", "program": "our DFT code", "known_error": "In our tests on over 100 crystals, our DFT code's and VASP's mean charges of an element differed by 0.01 e in the median, and by about 0.3 e at most, in perchlorates, where our DFT code's match a calculation with all the electrons."}, "notes": ["Sites are numbered by element in the order of the structure's list, and are given only where an element's atoms differ by 0.05 e or more.", "A Bader charge is not an oxidation state: in a salt it's usually smaller, and in an alloy it also counts how the atoms share the space.", "Our own script averages the atoms' charges, and gives any maximum of the density on a bond between two like atoms of a non-metal or metalloid to those atoms.", "The remaining notes are on the crystal's structure and ground state.", "r²SCAN leaves the 4f electron of trivalent Ce at the Fermi level, which can make an insulator a metal. A partly filled 4f shell has several states in r²SCAN, and a calculation can end in one that is up to 0.1 eV per atom above the lowest.", "r²SCAN can choose the wrong magnetic order, or give one to a crystal that really has none."], "caution": "The crystal's structure or ground state is in some doubt; see the notes after the results.", "structure": {"cell": {"a": 10.128, "c": 6.079}, "sites": [["Ce", "6c", 0.1438, 0.3755, 0], ["Mn", "2a", 0, 0, 0.2903], ["Ga", "2b", "1/3", "2/3", 0.4186], ["S", "2b", "1/3", "2/3", 0.7872], ["S", "6c", 0.0923, 0.2356, 0.5495], ["S", "6c", 0.0974, 0.5788, 0.2696]], "relaxed_in": "r²SCAN", "starting_structure": "a calculated one from the Open Quantum Materials Database"}, "values": {"mean_charges_e": {"Ce": 1.92, "Mn": 1.2, "Ga": 1.31, "S": -1.18}, "charges_of_unlike_sites_e": {"S1": -1.13, "S2": -1.27, "S3": -1.11}, "mean_basin_volumes_Å3": {"Ce": 20.1, "Mn": 10.8, "Ga": 11.7, "S": 26.8}}, "ground_state": {"method": "r²SCAN", "program": "our DFT code", "energy_above_hull_meV_per_atom": 0, "magnetic_order": "antiferromagnetic", "kind_of_order_is_decided_in_this_method": false}, "notes_on_the_results": {"notes": ["The remaining notes are on the crystal's structure and ground state.", "The magnetic order is undecided, since the lowest states are too close to rank with confidence.", "Beside the open 4f shell of trivalent Ce, the gap in r²SCAN usually opens at the 4f levels, and one of this size was typically a third of HSE06's in our tests."]}, "run_times": {"this_property": ["Our DFT code, r²SCAN single point with Bader charges (24 atoms, 96 k-points, spin-polarised): 9.4 min on 16 vCPUs (AMD EPYC)."]}}